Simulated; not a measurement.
{"formula": "Ge3SiO8", "space_group": "P3_221", "property": "point defect", "of": {"defect": "Ge on Si's site"}, "method": {"name": "r²SCAN supercell at one k-point, searched from several starting structures in PBEsol, corrected for its size, and set against HSE06's band edges, with the energies of the states that are stable or nearly so from a larger supercell of 144 atoms", "program": "VASP 6.6.1, with our DFT code for the band edges and the permittivity, and pydefect 0.10.1 for the correction", "known_error": "This sort of defect wasn't checked systematically, but donors' levels deeper than 0.1 eV were 0.4 eV from measured ones on average, and anion vacancies' 0.6 eV; formation energies were 0.5 eV off for Schottky and Frenkel pairs, nearly all in halides, and a like calculation of neutral oxygen vacancies was 0.8 eV off; those tests had no larger supercell."}, "notes": ["Charges from +2 to −2 were calculated, in a supercell of 72 atoms whose images lie 9.9 Å apart. There, at one mean-value k-point, away from Γ, VASP relaxed 21 defect structures with PBEsol, and then, with r²SCAN, the best at each charge that the defect held. A relaxation stops, often at its first step in the second functional, once it is predicted to gain under 4 meV more in the first or 8 meV in the second, and that gain is counted. One that runs out of steps may have up to 50 meV left. The size correction (after Kumagai and Oba) uses a static permittivity of 5.5 to 5.7 by axis.", "An electron that might trap itself beside it wasn't sought. Only the nearest neighbours are listed, so longer bonds may be left out. HSE06 often makes so wide a gap too narrow, by a few tenths of an eV or, in the widest, by over 2 eV, so levels may lie further from one edge or both than is given, and one just inside the true gap may be missed. The edges' error also passes into the formation energies of charged states, and of those with a shallow or localised carrier.", "The remaining notes are on the crystal's structure and ground state.", "The gap in r²SCAN is typically 20 to 30% too narrow, by our tests."], "caution": "Some of these results are doubtful; see the notes after them.", "values": {"host_band_gap_eV": 5.85, "stable_charges": [0], "transition_levels": [], "formation_energy_with_fermi_level_at_valence_band_top_eV": {"0": 0.27}, "formation_energy_with_fermi_level_in_mid_gap_eV": 0.27, "growth_for_these_energies": {"favours_the_defect": "most", "chemical_potentials_from_elements_at_0_K_eV": {"Ge": 0.0, "Si": -3.61}, "in_equilibrium_with": ["the phases into which the crystal would decompose, in its place", "solid GeO₂ from the Materials Project", "solid SiO₂ from the Materials Project"]}}, "structure": {"cell": {"a": 9.944, "c": 5.6}, "sites": [["Ge", "3a", 0.2703, 0, "2/3"], ["Ge", "6c", 0.2274, 0.73, 0.0142], ["Si", "3a", 0.7774, 0, "2/3"], ["O", "6c", 0.0523, 0.7101, 0.109], ["O", "6c", 0.0579, 0.1987, 0.0944], ["O", "6c", 0.1476, 0.4494, 0.4339], ["O", "6c", 0.1943, 0.5485, 0.9233]], "relaxed_in": "r²SCAN", "starting_structure": "an ordered model of a disordered alloy, made by putting other elements into a structure from the Materials Project or the Crystallography Open Database and relaxing it with the learned potential PET-OMat"}, "ground_state": {"method": "r²SCAN", "program": "our DFT code", "energy_above_hull_meV_per_atom": 51, "magnetic_order": "none"}, "notes_on_the_results": {"notes": ["Aligned by the mean electrostatic potential, HSE06's valence-band top lies 0.86 eV below r²SCAN's, and its conduction-band bottom 0.37 eV above r²SCAN's, whose gap is 4.63 eV with the supercell's settings. Unless it is said below, a deep level stays put while those edges move, so its depth changes by that edge's shift.", "With r²SCAN, VASP also relaxed the states that are stable or nearly so in a larger supercell, of 144 atoms whose images lie 11.4 Å apart, and corrected them likewise. That changed their energies by +0.03 eV at +1 with the hole trapped and +0.01 eV at 0. The results include those changes, while the structures, the relaxation that follows a capture and any other state's energy are the first cell's. Counting from the valence-band top, the first cell alone gave (+1/0) at 0.81 eV. Not all of that is settled.", "At a charge of 0, it has 4 O at 1.76 Å, where Si had 4 O at 1.62 Å. At a charge of +1 the defect has the localised hole. 81% of its orbital is on one O. The O's 2 bonds to Ge, of 1.76 Å, lengthen by 0.12 Å.", "These energies put the crystal 51 meV per atom above its competing phases of other formulas, so it is taken as level with them, which narrows the chemical potentials' range or fixes them.", "The following capture's numbers are only for information, and aren't settled, since the energy of one of its two charges isn't. At a charge of +1 the defect can capture an electron from the conduction-band bottom, which frees 5.06 eV. The atoms then move, by 2.7 amu^½ Å in mass-weighted distance, and give 1.33 eV to phonons, so the emission peaks at 3.74 eV. Of that relaxation, 0.34 eV is the correction for the cell's size, mostly for the ions' polarisation beyond it. The motion and its forces are only those within the cell. By the forces that set off that motion, the phonons' mean energy is 61 meV, and so the Huang–Rhys factor is 22. That makes the band 0.67 eV wide at half its height in the cold, and 0.74 eV at 300 K. The two states' parabolas cross 2.6 eV up, which is the classical barrier to capture without light. Any error in HSE06's gap passes into these energies.", "A hole traps itself beside it by 0.79 eV, and in the perfect crystal by 0.81 eV, so the defect hardly binds it, and the energy and levels at a charge of +1 aren't counted.", "These numbers aren't settled, and are only for information. With the Fermi level at the valence-band top, the formation energy came out at 1.00 eV at a charge of +2 and −0.52 eV at +1. A localised carrier's energy is from an orbital of the distorted cell without it, and moves with its band edge from r²SCAN to HSE06. Counted from the valence-band top, the runs put the level (+1/0) at 0.79 eV.", "O₂ is taken as no richer than at 1000 K and 1 bar, and all else is at 0 K. No growth is in equilibrium with so unstable a crystal. Its own atoms' chemical potentials are on average 0.05 eV higher than those that are used, and one element's may be many times that, which would shift the formation energies, but not the levels."]}, "run_times": {"this_property": ["Our DFT code, r²SCAN single point (36 atoms, 36 k-points): 34 s on 4 vCPUs (Intel Xeon 6975P-C).", "Our DFT code, HSE06 single point with band energies (36 atoms, 16 k-points, bands at 2 k-points): 92 s on 16 vCPUs (AMD EPYC).", "Our DFT code, r²SCAN single point with band energies (36 atoms, 36 k-points, bands at 4 k-points): 26 s on 4 vCPUs (AMD EPYC).", "Our DFT code, r²SCAN DFPT Γ-point phonons, permittivity and Born charges with their ground state (36 atoms, 36 k-points, further k-points of its own for the field's response): 3.3 min on 16 vCPUs (AMD EPYC).", "pydefect, finite-size charge corrections, 23 runs: 2 to 4 s each on 4 vCPUs, summing to 59 s.", "Its runs, timed or not, include those on the perfect crystal, and any on an element, but not those behind its hull of competing phases."]}}